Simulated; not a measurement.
{"formula": "BaMg6Zn2", "space_group": "P4/mmm", "property": "electric field gradients and quadrupole couplings", "method": {"name": "r²SCAN", "program": "dft", "known_error": "In our tests on 74 crystals, 83 quadrupole couplings of various elements lay typically 10% from the measured ones, and within 25% four times in five, though small ones can be far off."}, "notes": ["The gradients are for atoms at rest. Vzz is the tensor's principal value of largest size. A coupling is the size of eQVzz/h, for the isotope's tabulated quadrupole moment Q (Stone, IAEA, INDC(NDS)-0833, 2021). A site's number counts its element's sites in the structure's order."], "caution": "Some of these results are doubtful; see the notes after them.", "structure": {"cell": {"a": 4.67, "c": 10.091}, "sites": [["Ba", "1a", 0, 0, 0], ["Mg", "1b", 0, 0, 0.5], ["Mg", "1d", 0.5, 0.5, 0.5], ["Mg", "4i", 0, 0.5, 0.2913], ["Zn", "2h", 0.5, 0.5, 0.1313]], "relaxed_in": "r²SCAN", "starting_structure": "a calculated one from the Alexandria database"}, "values": {"sites": {"Ba": {"Vzz_1e21_V_per_m2": 4.5, "asymmetry": 0.0, "isotope": "137Ba", "quadrupole_coupling_size_MHz": 25.7, "highest_NQR_line_MHz": 12.8}, "Mg1": {"Vzz_1e21_V_per_m2": -0.02}, "Mg2": {"Vzz_1e21_V_per_m2": 0.43, "asymmetry": 0.0, "isotope": "25Mg", "quadrupole_coupling_size_MHz": 2.08, "highest_NQR_line_MHz": 0.623}, "Mg3": {"Vzz_1e21_V_per_m2": -0.55, "asymmetry": 0.54, "isotope": "25Mg", "quadrupole_coupling_size_MHz": 2.66, "highest_NQR_line_MHz": 0.761}, "Zn": {"Vzz_1e21_V_per_m2": -0.66, "asymmetry": 0.0, "Vzz_axis": "along c (towards a neighbouring Zn)", "isotope": "67Zn", "quadrupole_coupling_size_MHz": 1.95, "highest_NQR_line_MHz": 0.585}}}, "ground_state": {"method": "r²SCAN", "program": "dft", "energy_above_hull_meV_per_atom": 28, "magnetic_order": "none"}, "notes_on_the_results": {"notes": ["At Ba, Mg1, Mg2 and Mg3, a coarser mesh of k-points may change the gradient by up to a quarter, or by 0.04 × 10²¹ V/m² where it is small.", "At Mg1 the asymmetry comes out as 0.00, and 25Mg's coupling and highest NQR line as 0.09 and 0.027 MHz. Only Vzz is given as a value, and it shows only that the gradient is near zero, since in a metal so small a one may be mostly the k-mesh's noise."]}, "run_times": {"this_property": ["r²SCAN single point with electric field gradients, 2 runs (9 atoms): 8 s (968 k-points) and 15 s (1,800 k-points) on 16 vCPUs (AMD EPYC)."]}}